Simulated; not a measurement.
{"formula": "RhPt3Zn", "space_group": "Cmcm", "property": "relaxed structure and formation energy", "method": {"name": "r²SCAN", "program": "our DFT code", "known_error": "On alloys and other crystals with few anions or none in our tests, it missed measured formation enthalpies by 0.05 eV per atom and volumes by 1.5% on average. Its competing phases and elements may have used any of our builds. Put on one zero, their energies agreed within 0.13 meV per atom in nine of ten, but about one magnetic run in fifty ended in another state."}, "notes": ["A learned potential took the relaxation's first steps, and DFT finished it. No distortion of lower symmetry was looked for, except any that an order of spins or orbitals brings, so the crystal may be unstable against one.", "The values with spin–orbit coupling rest on a further run, with no atom moved. All the others leave it out. In our tests on six compounds, our DFT code and VASP differed by 0.01 eV per atom on average in the coupling's effect on the formation energy.", "The hull is built from a list of measured and predicted phases of these elements, in the same method. Most of those were relaxed by a learned potential and then loosely by DFT, which in a few left the potential's cell as it was.", "In our tests the cohesive energies of 22 transition metals missed by 0.4 eV per atom on average, and a compound carries its elements' errors in proportion.", "The states at the Fermi level are averaged over about 0.1 eV.", "A label such as Pt1 counts that element's sites, in the structure's order.", "The formation energy is relative to fcc Rh, fcc Pt and hcp Zn.", "Our list of phases has no other structure of this formula, so none was compared."], "structure": {"cell": {"a": 3.865, "b": 19.476, "c": 3.874}, "sites": [["Rh", "4c", 0, 0.1514, 0.25], ["Pt", "4c", 0, 0.5545, 0.25], ["Pt", "4c", 0, 0.7484, 0.25], ["Pt", "4c", 0, 0.9483, 0.25], ["Zn", "4c", 0, 0.3505, 0.25]], "relaxed_in": "r²SCAN", "before_relaxation": {"source": "a calculated one from the Alexandria database", "space_group": "Cmcm", "cell": {"a": 3.889, "b": 19.793, "c": 3.896}, "sites": [["Rh", "4c", 0, 0.1514, 0.25], ["Pt", "4c", 0, 0.5542, 0.25], ["Pt", "4c", 0, 0.7483, 0.25], ["Pt", "4c", 0, 0.9488, 0.25], ["Zn", "4c", 0, 0.3502, 0.25]]}}, "values": {"formation_energy_eV_per_atom": -0.267, "energy_above_hull_meV_per_atom": 26, "cohesive_energy_eV_per_atom": 5.06, "band_gap_eV": 0.0, "states_at_fermi_level_per_eV_per_atom": 0.84, "unenhanced_sommerfeld_coefficient_mJ_per_K2_per_mol_of_atoms": 1.99, "density_g_per_cm3": 17.17, "volume_Å3_per_atom": 14.58, "magnetic_order": "none", "formation_energy_with_spin_orbit_eV_per_atom": -0.254, "band_gap_with_spin_orbit_eV": 0.0, "states_at_fermi_level_with_spin_orbit_per_eV_per_atom": 0.83, "dimensions_of_bonding": 3, "is_polar": false, "nearest_neighbours_Å": {"Pt–Zn": 2.68, "Rh–Pt": 2.7}, "neighbours": {"Rh": "8 Pt (4 at 2.70, 2 at 2.74 and 2 at 2.75 Å) and 4 Zn at 2.74 Å [cuboctahedron]", "Pt1": "2 Zn at 2.68 Å, 2 Rh at 2.70 Å and 8 Pt (4 at 2.74, 2 at 2.83 and 2 at 2.87 Å) [cuboctahedron]", "Pt2": "4 Rh (2 at 2.70 and 2 at 2.75 Å), 4 Zn (2 at 2.73 and 2 at 2.77 Å) and 4 Pt at 2.74 Å [cuboctahedron]", "Pt3": "2 Zn at 2.71 Å, 8 Pt (4 at 2.74, 2 at 2.79 and 2 at 2.83 Å) and 2 Rh at 2.74 Å [cuboctahedron]", "Zn": "8 Pt at 2.68 to 2.77 Å and 4 Rh at 2.74 Å [cuboctahedron]"}, "shortest_distances_of_other_pairs_Å": {"Rh–Rh": 3.86, "Zn–Zn": 3.86}, "lowest_mixture_of_other_formulas": [{"formula": "Pt3Zn", "space_group": "Pm-3m", "share_of_atoms": 0.667, "formation_energy_eV_per_atom": -0.364, "structure_is_from": "the Materials Project"}, {"formula": "Rh5Pt", "space_group": "Cmmm", "share_of_atoms": 0.2, "formation_energy_eV_per_atom": -0.017, "structure_is_from": "Alexandria"}, {"formula": "RhPt2Zn", "space_group": "Cmmm", "share_of_atoms": 0.133, "formation_energy_eV_per_atom": -0.345, "structure_is_from": "Alexandria"}], "energy_above_that_mixture_meV_per_atom": 26}, "notes_on_the_results": {"notes": ["No lower state came from starting with parallel or opposed spins."]}, "run_times": {"relaxation_and_ground_state": ["The learned potential PET-MAD, first guess at the structure, which DFT may not use (10 atoms): 12 s on 4 vCPUs (AMD EPYC).", "Our DFT code, r²SCAN single point, 15 runs (10 atoms): from 13 s (240 k-points, light settings) to 51 s (270 k-points, spin-polarised, light settings) on 4 vCPUs (AMD EPYC), summing to 7.0 min.", "Our DFT code, r²SCAN single point, 4 runs (20 atoms, 120 k-points, spin-polarised, light settings): 18 to 29 s each on 16 vCPUs (AMD EPYC), summing to 92 s.", "Our DFT code, r²SCAN relaxation, 2 runs (10 atoms): 9 s (320 k-points, 5 steps) and 15 s (640 k-points, 4 steps) on 16 vCPUs (AMD EPYC).", "Our DFT code, r²SCAN single point with band energies (10 atoms, 280 k-points, bands at 270 k-points): 14 s on 16 vCPUs (AMD EPYC).", "Our DFT code, r²SCAN single point with density of states (10 atoms, 216 k-points, 1,728-point k-mesh for the density of states): 14 s on 16 vCPUs (AMD EPYC).", "Our DFT code, r²SCAN+SOC single point with density of states (10 atoms, 216 k-points, 1,728-point k-mesh for the density of states): 50 s on 16 vCPUs (AMD EPYC).", "Together these used 80 vCPU-minutes."]}}